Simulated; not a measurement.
{"formula": "Mg3Sn(CO3)4", "space_group": "R32", "property": "piezoelectric response", "method": {"name": "r²SCAN, from the Berry phases and stresses of strained cells, the Born charges and the vibrations at Γ, at 0 K", "program": "dft", "known_error": "In our tests of r²SCAN on three crystals like wurtzite, d₃₃ was 2 to 20% from the measured one, and a soft crystal's coefficients, or those whose electrons' and atoms' parts largely cancel, can be much further off."}, "notes": ["The values leave out spin–orbit coupling.", "The remaining notes are on the crystal's structure and ground state.", "The gap in r²SCAN is typically 20 to 30% too narrow, by our tests.", "With spin–orbit coupling a gap in r²SCAN is usually too narrow, so it needn't be nearer the real one than the gap without."], "values": {"largest_longitudinal_e_C_per_m2": null, "largest_longitudinal_d_pC_per_N": null, "largest_shear_d_pC_per_N": null, "size_of_hydrostatic_d_pC_per_N": null, "largest_longitudinal_g_mV_m_per_N": null, "largest_thickness_coupling_k2_percent": null, "largest_shear_thickness_coupling_k2_percent": null, "largest_clamped_film_e31f_C_per_m2": null, "largest_harvesting_figure_GPa": null, "e_C_per_m2": null, "d_pC_per_N": null}, "structure": {"cell": {"a": 9.58, "c": 7.885}, "sites": [["Mg", "9d", 0.5465, 0, 0], ["Sn", "3a", 0, 0, 0], ["C", "3b", 0, 0, 0.5], ["C", "9e", 0.4536, 0, 0.5], ["O", "9e", 0.5884, 0, 0.5], ["O", "9e", 0.8655, 0, 0.5], ["O", "18f", 0.0113, 0.2122, 0.1902]], "relaxed_in": "r²SCAN", "starting_structure": "a calculated one from the Alexandria database"}, "ground_state": {"method": "r²SCAN", "program": "dft", "energy_above_hull_meV_per_atom": 59, "magnetic_order": "none"}, "notes_on_the_results": {"notes": ["No reliable coefficients were found. A vibration at Γ is imaginary, at 63i cm⁻¹, so in r²SCAN the crystal would distort, unless zero-point motion or heat holds it. The response to a strain is given only at a minimum. That vibration's kinetic energy is 81% O and 11% Sn. Moving the atoms along the vibration at 63i cm⁻¹ would lower the space group to R3."]}, "run_times": {"this_property": ["r²SCAN DFPT Γ-point phonons, permittivity and Born charges with their ground state (20 atoms, 54 k-points, further k-points of its own for the field's response): 23 s on 16 vCPUs (AMD EPYC)."]}}